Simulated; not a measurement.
{"formula": "Fr2RbYbF6", "space_group": "Fm-3m", "property": "effective masses", "method": {"name": "r²SCAN without spin–orbit coupling or phonons, as the bare bands' conductivity masses, averaged over each edge's carriers at 300 K", "program": "The DFT code and BoltzTraP2 26.3.1"}, "notes": ["The distance to the next band is the least at one k-point, among the states within 0.1 eV of the edge.", "The masses are averaged over magnetic domains.", "A density-of-states mass is that of one band with both spins which would hold as many carriers.", "Spin–orbit coupling on its heavy atoms can change the masses markedly.", "The moments are held in their order, which a real crystal may have lost at 300 K. Another order, even of nearly the same energy, can halve or double a heavy mass.", "Values are capped at 50 mₑ. A heavier mass is only rough, and the interpolation's noise can make it far too light.", "The remaining notes are on the crystal's structure and ground state.", "Nearly all the compounds of Fr from which the hull is built are copies of like elements' compounds, so a missing competing phase is likelier than usual.", "r²SCAN binds trivalent Yb too weakly, by about 0.6 eV for each Yb atom beyond its usual error, and divalent YbCl₂ by 0.4, in our tests against measurement. It also puts Yb's filled 4f levels too high, which narrows the gap of a compound of divalent Yb or closes it.", "Beside the open 4f shell of trivalent Ce, Eu or Yb, the gap in r²SCAN usually opens at the 4f levels, and was 4 to 8 times too narrow in our tests on five oxides.", "With spin–orbit coupling a gap in r²SCAN is usually too narrow, so it needn't be nearer the real one than the gap without.", "r²SCAN can choose the wrong magnetic order, or give one to a crystal that really has none."], "caution": "Some of these results are doubtful; see the notes after them.", "values": {"electron_mass_mₑ": "over 50", "electron_density_of_states_mass_mₑ": 23, "effective_density_of_conduction_states_at_300_K_per_cm3": 2.8e+21, "conduction_bottom_at": "L", "distance_to_the_next_conduction_band_of_its_spin_eV": 3.37, "distance_to_the_conduction_bottom_of_the_other_spin_eV": 3.39, "hole_mass_mₑ": "over 50", "hole_density_of_states_mass_mₑ": 40, "effective_density_of_valence_states_at_300_K_per_cm3": 6.4e+21, "valence_top_at": "Γ", "distance_to_the_next_valence_band_of_its_spin_eV": 0.0, "distance_to_the_valence_top_of_the_other_spin_eV": 0.97}, "structure": {"cell": {"a": 9.647}, "sites": [["Fr", "8c", 0.25, 0.25, 0.25], ["Rb", "4a", 0, 0, 0], ["Yb", "4b", 0.5, 0.5, 0.5], ["F", "24e", 0.2784, 0, 0]], "relaxed_in": "r²SCAN", "starting_structure": "a guess, made by putting other elements into another crystal's structure, with its cell estimated from like compounds, by learned potentials and a fit to DFT's volumes"}, "ground_state": {"method": "r²SCAN", "program": "dft", "energy_above_hull_meV_per_atom": 0, "magnetic_order": "ferromagnetic", "kind_of_order_is_decided_in_this_method": false}, "notes_on_the_results": {"notes": ["Electrons, whose edge lies at L: 650 mₑ in all directions. Their density-of-states mass, that of one band with both spins which would hold as many carriers as all their valleys do, is 23.0 mₑ. At the edge's own wavevector, the next band of its spin lies 5.40 eV higher. Among the states within 0.1 eV of the edge, that vertical distance falls to about 3.37 eV. The other spin's edge lies about 3.39 eV higher.", "Holes, whose edge lies at Γ: 560 mₑ in all directions. Their density-of-states mass, that of one band with both spins which would hold as many carriers as all their valleys do, is 40.4 mₑ. Two bands of one spin meet at the edge, to within 5 meV. The other spin's edge lies about 0.97 eV lower.", "HSE06 puts the valence top at X, so the holes' masses may differ from these.", "The gap of these bands, 1.22 eV, is well under HSE06's, 6.78, so their edges may be other states than the real ones, or have other shapes.", "The remaining notes are on the crystal's structure and ground state.", "The magnetic order is undecided, since the lowest states are too close to rank with confidence.", "A distortion to a lower symmetry shifts atoms by up to 0.02 Å, which is averaged out in the structure that is given."], "on_the_method": {"known_error": "We have no test on magnets or on bands as narrow as its electrons' and holes', whose masses depend strongly on the functional, and whose real carriers often hop as small polarons."}}, "run_times": {"this_property": ["r²SCAN single point with band energies, 4 runs (10 atoms, 6×6×6 k-mesh, spin-polarised): from 37 s (bands at 32 k-points) to 69 s (bands at 320 k-points) on 16 vCPUs (Intel Xeon), summing to 3.5 min.", "BoltzTraP2, band interpolation and Boltzmann transport (10 atoms, 4 bands, 32 irreducible k-points): 4 s on 4 vCPUs (AMD EPYC).", "Together these used 55 vCPU-minutes."]}}